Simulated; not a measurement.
{"formula": "Sb2Se2S", "space_group": "R-3m", "property": "refractive index and optical absorption", "method": {"name": "r²SCAN with spin–orbit coupling, by independent particles, with the shift that would give HSE06's gap without the coupling, and without excitons, local fields or phonons", "program": "dft"}, "notes": ["Optical spectrum by independent particles, in the DFT code with r²SCAN and spin–orbit coupling, on the structure that r²SCAN+rVV10 relaxed, without excitons, local fields or phonons. Each transition is smeared by 0.1 eV, which limits how well an onset is placed.", "The remaining notes are on the crystal's structure and ground state.", "With spin–orbit coupling a gap in r²SCAN+rVV10 is usually too narrow, so it needn't be nearer the real one than the gap without."], "caution": "Some of these results are doubtful; see the notes after them.", "structure": {"cell": {"a": 3.984, "c": 28.557}, "sites": [["Sb", "6c", 0, 0, 0.395], ["Se", "6c", 0, 0, 0.2169], ["S", "3a", 0, 0, 0]], "relaxed_in": "r²SCAN+rVV10", "starting_structure": "a calculated one from the Alexandria database"}, "values": {"refractive_index_at_589_nm": null, "onset_of_direct_absorption_at_1_per_μm_eV": null}, "ground_state": {"method": "r²SCAN+rVV10", "program": "dft", "energy_above_hull_meV_per_atom": 24, "magnetic_order": "none"}, "notes_on_the_results": {"notes": ["Since the unshifted direct gap with the coupling is so narrow, none of the figures in these notes is given as a value.", "Every transition is moved up by 0.16 eV, which without the coupling would make the least direct gap 0.31 eV, as in HSE06. The coupling narrows r²SCAN's least direct gap by 0.11 eV, to 0.03 eV, which the shift makes 0.19 eV. It narrows r²SCAN's band gap by 0.11 eV, and the same change turns the 0.31 eV in HSE06 into 0.19 eV.", "Averaged over polarisations, absorption reaches 1 per μm (10⁴ cm⁻¹) at 0.19 eV, which is at the band gap of 0.19 eV, and 10 per μm at 1.31 eV. At 589 nm (2.10 eV) it is 54 per μm.", "All polarisations reach 1 per μm together, at 0.19 eV.", "Up to 7 eV, the mean ε₂ has peaks of 28 at 2.2 eV and 31 at 3.0 eV.", "With the ions held, the mean permittivity is 42.78 in the static limit, for a long-wave index of 6.54 and a birefringence of 0.995. At 589 nm the mean refractive index is 5.41 (5.77 across c and 4.73 along c), with a birefringence of 1.039. That photon's energy lies above the direct gap, so the index there is the real part of a complex one, and can change fast with the wavelength. The mean index doesn't rise from 656 nm to 486, where it is 5.55 and 4.72, so it has no Abbe number.", "Sunlight (AM1.5G) offers 69.0 mA/cm² above the band gap of 0.19 eV, of which a film 500 nm thick on a mirror, with no reflection at its front, absorbs 65.2. With only the radiative loss of a perfect absorber with that gap, the film's efficiency would be 1.2%.", "Without the coupling, by the same functional and shift, absorption would reach 1 per μm at 0.74 eV, which is 0.43 eV above its band gap of 0.31 eV; the spread between polarisations would be 0.46 eV; at 589 nm the absorption would be 51 per μm and the index 5.62; the film's efficiency would be 4.5%.", "Local fields would lower the index and the absorption most for light polarised perpendicular to its layers. The shift exceeds the unshifted direct gap with the coupling, so the strength of the absorption near the edge is uncertain. With the coupling the unshifted direct gap is under 0.15 eV. In this sum one k-point at so narrow a gap stands for its whole cell of the mesh, or is missed, so the absorption near the edge and the permittivity can be out several times over.", "The remaining notes are on the crystal's structure and ground state.", "Learned potentials relaxed some other structures of this formula and put them higher, and DFT didn't calculate them, so one may still be lower.", "In r²SCAN+rVV10, a gap as narrow as this crystal's is often half the real one, or less."], "on_the_method": {"known_error": "Our tests don't cover a spectrum that fails its checks."}}, "run_times": {"this_property": ["r²SCAN single point, 2 runs (5 atoms): 3 s (100 k-points) and 7 s (392 k-points) on 4 vCPUs.", "r²SCAN single point with band energies, 3 runs (5 atoms, 242 k-points): from 6 s (bands at 10 k-points) to 15 s (bands at 104 k-points) on 4 vCPUs, summing to 28 s.", "HSE06 single point with band energies, 3 runs (5 atoms, 121 k-points, bands at 3 k-points): 30 to 46 s each on 16 vCPUs, summing to 1.8 min.", "r²SCAN+SOC single point with band energies (5 atoms, 121 k-points, with a search for the band edges): 20 s on 16 vCPUs (AMD EPYC).", "r²SCAN+SOC ground state and band symmetries (5 atoms, 8×8×8 k-mesh): 20 s on 16 vCPUs (AMD EPYC).", "r²SCAN+SOC single point with independent-particle optics (5 atoms, 200 k-points, 5,400-point k-mesh for the optics, 50 empty bands): 4.2 min on 16 vCPUs (AMD EPYC).", "r²SCAN single point with independent-particle optics (5 atoms, 200 k-points, 5,400-point k-mesh for the optics, 25 empty bands): 50 s on 16 vCPUs (AMD EPYC).", "r²SCAN single point with independent-particle optics (5 atoms, 338 k-points, 25 empty bands): 21 min on 4 vCPUs (Intel Xeon).", "Together these used 3.5 vCPU-hours."]}}